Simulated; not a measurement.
{"formula": "Tl6UO12", "space_group": "R-3", "property": "refractive index and optical absorption", "method": {"name": "r²SCAN by independent particles, moved to HSE06's gap, without excitons, local fields, phonons or spin–orbit coupling", "program": "dft", "known_error": "In our tests on 54 crystals with direct gaps over 1.2 eV, it missed the refractive index measured below the gap by 3% on average, while Abbe numbers were about a quarter too high, and absorption near the edge was often only half the measured."}, "notes": ["With an empty 5f shell, the real absorption can begin far under HSE06's gap. UO₃'s begins about 1 eV under it (Wei et al., Chem. Sci. 16, 6744, 2025), and uranyl salts absorb from 2.5 eV (Skrodzki et al., Sci. Rep. 8, 11629, 2018), though our HSE06 gives UO₂F₂ a gap of 5.0 eV. If p, d or f levels of Tl and uranium form a band edge, spin–orbit coupling mixes them, which can brighten a weak or forbidden transition, though not one that parity forbids, and can shrink the spread between polarisations. r²SCAN misplaces the f levels of uranium, so the transitions from or to them are unreliable.", "The onsets share the error of HSE06's gap. In our three tests on gaps that end in an empty f level, HSE06 without spin–orbit coupling lay 0 to 1.1 eV above the measured optical gap.", "The remaining notes are on the crystal's structure and ground state.", "Where empty 5f levels set the gap, that in r²SCAN can be far narrower than a hybrid functional's, and we haven't tested it against measurement.", "With spin–orbit coupling a gap in r²SCAN is usually too narrow, so it needn't be nearer the real one than the gap without."], "caution": "Some of these results are doubtful; see the notes after them.", "values": {"refractive_index_at_long_wavelengths": 2.4, "electronic_permittivity": 5.75, "refractive_index_at_589_nm": 2.57, "refractive_index_at_589_nm_by_polarisation": {"across c": 2.62, "along c": 2.48}, "birefringence_at_long_wavelengths": 0.021, "birefringence_at_589_nm": 0.142, "abbe_number": null, "onset_of_direct_absorption_at_1_per_μm_eV": 1.63, "onset_above_band_gap_eV": 0.21, "onset_of_direct_absorption_at_10_per_μm_eV": 2.92, "direct_absorption_at_589_nm_per_μm": 2.0, "efficiency_of_an_ideal_solar_cell_0.5_μm_thick_by_direct_absorption_percent": 22.5}, "structure": {"cell": {"a": 9.966, "c": 9.427}, "sites": [["Tl", "18f", 0.0344, 0.2512, 0.6448], ["U", "3a", 0, 0, 0], ["O", "18f", 0.0193, 0.1838, 0.8792], ["O", "18f", 0.0177, 0.2189, 0.3951]], "relaxed_in": "r²SCAN", "starting_structure": "a calculated one from the Alexandria database"}, "ground_state": {"method": "r²SCAN", "program": "dft", "energy_above_hull_meV_per_atom": 5, "magnetic_order": "none"}, "notes_on_the_results": {"notes": ["Every transition is moved up by 0.77 eV, which makes the least direct gap 1.58 eV, as in HSE06. The band gap in HSE06 is 1.42 eV, and without phonons nothing is absorbed between the two.", "The transition across r²SCAN's least direct gap, at Γ, is weak: its Kane energy 2|p|²/m is 0.51 eV, as a mean over polarisations (0.00 across c and 1.5 along c). The first transition at that point whose mean Kane energy is 1 eV or more lies 1.31 eV higher.", "Some polarisation reaches 1 per μm at 1.59 eV, and at 2.13 eV all of them do, a spread of 0.54 eV. By axis, it is first reached at 2.13 eV across c and 1.59 eV along c.", "Up to 9 eV, the mean ε₂, smoothed by 0.1 eV, has peaks of 5.5 at 4.3 eV and 5.4 at 6.0 eV.", "Light of 589 nm lies above the direct gap, so the index there is the real part of a complex one, which we haven't tested and which can change fast with the wavelength. The mean index rises by 0.1182 from 656 to 486 nm, for an Abbe number of 13.3, which doesn't count, since the crystal absorbs at or near those wavelengths.", "Sunlight (AM1.5G) offers 32.0 mA/cm² above the band gap of 1.42 eV, of which a film 500 nm thick on a mirror, with no reflection at its front, absorbs 22.0 by direct transitions. With only the radiative loss of a perfect absorber with that gap, a film's efficiency would be 22.5%.", "Spin–orbit coupling, which is left out, narrows the least direct gap by 0.05 eV, and may move the onsets by as much."]}, "run_times": {"this_property": ["HSE06 single point (19 atoms, 4×4×4 k-mesh): 84 s on 16 vCPUs (Intel Xeon).", "r²SCAN single point with independent-particle optics (19 atoms, 128 k-points, 152 bands, k·p interpolation between the k-points): 90 s on 4 vCPUs (Intel Xeon).", "r²SCAN single point with independent-particle optics (19 atoms, 128 k-points, 1 k-point for the optics, 37 empty bands): 32 s on 4 vCPUs (Intel Xeon).", "Together these used 31 vCPU-minutes."]}}